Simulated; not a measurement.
{"formula": "Ca5Nb4O15", "space_group": "P-3m1", "property": "quasiparticle band gap", "method": {"name": "G₀W₀ from r²SCAN, without phonons or spin–orbit coupling, but for the values that name the coupling", "program": "dft", "known_error": "In our tests on 47 oxides of early transition metals, G₀W₀ from r²SCAN was nearly always too wide: by 0.3 eV on average against ten band gaps, and by 1.2 against 37 edges of absorption. With Ti, V or Cr that is probably partly because our basis is incomplete."}, "notes": ["For the gap with spin–orbit coupling, each band edge is moved as the coupling moves it in r²SCAN.", "Excitons absorb light below this gap: by some tens of meV in a covalent semiconductor, by up to several tenths of an eV in an oxide, and by 1 to 4 eV where molecular ions or separate groups, such as NO₂⁻ or VO₄³⁻, hold them.", "The DFT code gives the quasiparticle levels, and our own scripts extrapolate them in plane waves and k-points and interpolate them onto a denser mesh of k-points."], "values": {"band_gap_eV": 4.48, "gap_type": "indirect", "valence_top_at": "A", "conduction_bottom_at": "Γ", "least_direct_gap_eV": 4.56, "least_direct_gap_at": "Γ", "numerical_error_eV": 0.07, "quasiparticle_weight_at_valence_top": 0.75, "quasiparticle_weight_at_conduction_bottom": 0.79, "gap_between_the_same_states_in_r²SCAN_eV": 3.12, "gap_between_the_same_states_with_bare_exchange_eV": 13.3, "band_gap_with_spin_orbit_eV": 4.45, "gap_type_with_spin_orbit": "indirect, but nearly direct", "least_direct_gap_with_spin_orbit_eV": 4.51}, "structure": {"cell": {"a": 5.576, "c": 11.302}, "sites": [["Ca", "1a", 0, 0, 0], ["Ca", "2d", "1/3", "2/3", 0.2349], ["Ca", "2d", "1/3", "2/3", 0.549], ["Nb", "2c", 0, 0, 0.3218], ["Nb", "2d", "1/3", "2/3", 0.894], ["O", "3e", 0.5, 0, 0], ["O", "6i", 0.1629, 0.8371, 0.8048], ["O", "6i", 0.1727, 0.8273, 0.3948]], "relaxed_in": "r²SCAN", "starting_structure": "a guess, made by putting other elements into another crystal's structure, and relaxing or resizing it with learned potentials"}, "ground_state": {"method": "r²SCAN", "program": "dft", "energy_above_hull_meV_per_atom": 94, "band_gap_eV": 3.12, "magnetic_order": "none"}, "notes_on_the_results": {"notes": ["At their nearest, the two edges' k-points lie 0.28 Å⁻¹ apart.", "On 18 k-points, with the screening and the empty bands cut off at 100 eV, G₀W₀'s gap is an unconverged 4.20 eV. Extrapolating the mesh, from 9 and 18 points, changes that by +0.01 eV. Extrapolating the basis, by runs with harder PAW files and cutoffs of up to 260 eV on a coarser mesh, and by a remainder that is fitted to higher cutoffs in small cells, changes it by +0.26 eV. The numerical error is about ±0.07 eV, mostly from the basis."]}, "run_times": {"this_property": ["G₀W₀@r²SCAN quasiparticle energies with their ground state, 3 runs (24 atoms): from 25 s (4 k-points, 787 bands, 100 eV screening cutoff) to 45 s (4 k-points, 839 bands, 105 eV screening cutoff) on 4 vCPUs (Intel Xeon), summing to 1.8 min.", "G₀W₀@r²SCAN quasiparticle energies with their ground state, 3 runs (24 atoms): from 33 s (4 k-points, 1,561 bands, 165 eV screening cutoff) to 2.5 min (4 k-points, 2,993 bands, 260 eV screening cutoff) on 16 vCPUs (Intel Xeon), summing to 3.6 min.", "r²SCAN single point with band energies (24 atoms, 36 k-points, bands at 5 k-points): 17 s on 4 vCPUs (Intel Xeon).", "r²SCAN+SOC single point with band energies (24 atoms, 36 k-points, with a search for the band edges over many further k-points): 33 s on 16 vCPUs (Intel Xeon).", "Together these used 74 vCPU-minutes."]}}